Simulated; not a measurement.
{"formula": "KFeInF6", "space_group": "C2/c", "property": "effective masses", "method": {"name": "r²SCAN+U without spin–orbit coupling or phonons, as the bare bands' conductivity masses, averaged over each edge's carriers at 300 K", "program": "The DFT code and BoltzTraP2 26.3.1"}, "notes": ["A carrier's mass is the harmonic mean over directions.", "The distance to the next band is the least at one k-point, among the states within 0.1 eV of the edge.", "A density-of-states mass is that of one band with both spins which would hold as many carriers.", "Spin–orbit coupling on its heavy atoms can change the masses markedly.", "The moments are held in their order, which a real crystal may have lost at 300 K. Another order, even of nearly the same energy, can halve or double a heavy mass.", "Values are capped at 50 mₑ. A heavier mass is only rough, and the interpolation's noise can make it far too light.", "These masses can depend strongly on the U, and with the same U two codes differed by a quarter in one of our tests. Real carriers in such a crystal may hop as small polarons, which are left out.", "Coordinates of k are in the reciprocal axes of the conventional cell.", "The remaining notes are on the crystal's structure and ground state.", "The crystal's structure is within 0.1 Å of space group P-31c.", "In our tests on five chlorides and bromides, the gap in r²SCAN with a U was up to 1.5 eV too narrow. We have tested no fluoride, whose gap may be several eV too narrow.", "r²SCAN+U can choose the wrong magnetic order, or give one to a crystal that really has none.", "With a U, an order of the d orbitals can distort a crystal far more than it really does."], "caution": "Some of these results are doubtful; see the notes after them.", "structure": {"cell": {"a": 5.59, "b": 9.739, "c": 11.076, "beta": 90.17}, "sites": [["K", "4a", 0, 0, 0], ["Fe", "4e", 0, 0.3339, 0.25], ["In", "4e", 0, 0.6677, 0.25], ["F", "8f", 0.1249, 0.4996, 0.3493], ["F", "8f", 0.1825, 0.1856, 0.3481], ["F", "8f", 0.1842, 0.1886, 0.8528]], "relaxed_in": "r²SCAN+U (U = 2.5 eV on Fe)", "starting_structure": "a calculated one from the Alexandria database"}, "values": {"electron_mass_mₑ": 0.65, "electron_masses_by_direction_mₑ": {"along b": 0.61, "along a": 0.61, "along c": 0.76}, "electron_density_of_states_mass_mₑ": 0.41, "effective_density_of_conduction_states_at_300_K_per_cm3": 6.6e+18, "conduction_bottom_at": "Γ", "distance_to_the_next_conduction_band_of_its_spin_eV": 0.6, "distance_to_the_conduction_bottom_of_the_other_spin_eV": 0.13, "hole_mass_mₑ": "over 50", "hole_masses_by_direction_mₑ": {"along a": 48, "along b": "over 50", "along c": "over 50"}, "hole_density_of_states_mass_mₑ": 27, "effective_density_of_valence_states_at_300_K_per_cm3": 3.6e+21, "valence_top_at": "zone-boundary point k = (0.5, 0.5, 0)", "distance_to_the_next_valence_band_of_its_spin_eV": 0.0, "distance_to_the_valence_top_of_the_other_spin_eV": 1.93}, "ground_state": {"method": "r²SCAN+U", "program": "dft", "energy_above_hull_meV_per_atom": 33, "magnetic_order": "ferromagnetic", "kind_of_order_is_decided_in_this_method": false}, "notes_on_the_results": {"notes": ["Holes, whose edge lies at the zone-boundary point k = (0.5, 0.5, 0): 48.5 mₑ along a, 300 along b and 5900 along c, with a harmonic mean of 120. Their density-of-states mass, that of one band with both spins which would hold as many carriers as all their valleys do, is 27.3 mₑ. At the edge's own wavevector, the next band of its spin lies 0.01 eV lower. Among the states within 0.1 eV of the edge, that vertical distance falls to zero. The other spin's edge lies about 1.93 eV lower.", "The remaining notes are on the crystal's structure and ground state.", "The crystal's relaxation began in space group P-31c with 18 atoms in the primitive cell, and didn't keep that symmetry.", "The magnetic order is undecided, since the lowest states are too close to rank with confidence.", "The gap depends on the order: in r²SCAN+U and on the same k-points, another state, with opposed spins and no net moment, has a gap that is 0.06 eV wider."], "on_the_method": {"known_error": "We have no test on magnets or on bands as narrow as its holes', whose masses depend strongly on the functional and the U, and whose real carriers often hop as small polarons."}}, "run_times": {"this_property": ["r²SCAN+U single point with band energies, 6 runs (18 atoms, 147 k-points, spin-polarised): from 31 s (bands at 55 k-points) to 3.1 min (bands at 320 k-points) on 16 vCPUs (Intel Xeon), summing to 6.8 min.", "BoltzTraP2, band interpolation and Boltzmann transport (18 atoms, 6 bands, 359 irreducible k-points): 23 s on 4 vCPUs (Intel Xeon).", "Together these used 1.8 vCPU-hours."]}}